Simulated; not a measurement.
{"formula": "CaNi4Zn", "space_group": "F-43m", "property": "electric field gradients and quadrupole couplings", "method": {"name": "r²SCAN", "program": "our DFT code", "known_error": "In our tests on 74 crystals, none a known magnet or with a U, 83 quadrupole couplings lay typically 10% from the measured ones, but small ones can be far off, and in four salts with nearly degenerate d orbitals Fe's Mössbauer splittings were mostly 1.6 to 3 times too large."}, "notes": ["The gradients are for atoms at rest. Vzz is the tensor's principal value of largest size. A coupling is the size of eQVzz/h, for the isotope's tabulated quadrupole moment Q (Stone, IAEA, INDC(NDS)-0833, 2021).", "The gradient at Ni is less sure than the known error says. In our repeats of gradients over 0.3 × 10²¹ V/m² that passed our other checks, our DFT code's and VASP's sizes differed by over a quarter at 17 of 48 sites of Ni and 12 of 44 of Ir, against 4% of all others.", "The gradients are those of the magnetic state, whose order, uneven filling of the orbitals or slight distortion can give a site a gradient or an asymmetry that the structure's symmetry forbids. Where it makes a site's atoms differ, the largest is given. An NQR line leaves out the hyperfine field of that order, which would split it."], "caution": "The crystal's structure or ground state is in some doubt; see the notes after the results.", "structure": {"cell": {"a": 6.848}, "sites": [["Ca", "4a", 0, 0, 0], ["Ni", "16e", 0.624, 0.624, 0.624], ["Zn", "4c", 0.25, 0.25, 0.25]], "relaxed_in": "r²SCAN", "starting_structure": "a calculated one from the Alexandria database"}, "values": {"sites": {"Ca": {"Vzz_1e21_V_per_m2": 0.0}, "Ni": {"Vzz_1e21_V_per_m2": -1.34, "asymmetry": 0.0, "Vzz_axis": "along ⟨111⟩", "isotope": "61Ni", "quadrupole_coupling_size_MHz": 5.27, "highest_NQR_line_MHz": 2.63}, "Zn": {"Vzz_1e21_V_per_m2": 0.0}}}, "ground_state": {"method": "r²SCAN", "program": "our DFT code", "energy_above_hull_meV_per_atom": 70, "magnetic_order": "ferromagnetic"}, "notes_on_the_results": {"notes": ["Among the atoms of Ni, Vzz lies along 4 different directions.", "By Löwdin's projections, Ni's d orbitals hold 8.90 electrons, and dxy + dx²−y² − (dxz + dyz)/2 − dz² is +0.18, with z along the axis of Vzz. These counts move charge from anions to cations, so they compare only between sites with like neighbours, and to about 0.03 electron. A positive imbalance makes Vzz more positive, but uneven p orbitals, which aren't counted, often outweigh it.", "The remaining notes are on the crystal's structure and ground state.", "The crystal lies 70 meV per atom above another structure of this formula, one built by analogy with a form of LaNi₄Zn, in space group P-6m2.", "DFT often gives a metal weak moments that the real one lacks, so this one's may not be real."]}, "run_times": {"this_property": ["Our DFT code, r²SCAN single point with electric field gradients (6 atoms, 17×17×17 k-mesh, spin-polarised): 56 s on 16 vCPUs (Intel Xeon).", "Our DFT code, r²SCAN single point with electric field gradients (6 atoms, 13×13×13 k-mesh, spin-polarised): 93 s on 4 vCPUs (Intel Xeon).", "Our DFT code, r²SCAN single point (6 atoms, 10×10×10 k-mesh, spin-polarised): 74 s on 4 vCPUs (Intel Xeon).", "Together these used 26 vCPU-minutes."]}}